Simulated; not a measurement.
{"property": "binding energies and charge levels of a defect pair", "host": "wurtzite ZnO", "formula": "ZnO", "space_group": "P6_3mc", "defect": "Al on a site of Zn next to Si on a site of Zn", "symbol": "Al_Zn–Si_Zn", "method": "The defects' values and the gaps are calculated by DFT, and not measured. The main ones are the hybrid HSE06's, with PBE0's and r²SCAN's beside them where those were obtained. The program is the DFT code, a plane-wave PAW code, at 420 eV, with one mean-value k-point in each supercell. In every functional the cell is held at r²SCAN's lattice, and the host's sites and the distances between them are r²SCAN's. At each charge r²SCAN relaxed many starts in the small cell (sites, bonds made or broken, spins and random moves), and the best of those in the main cell. HSE06 then relaxed the best few at the charges that might be stable, with further starts where a carrier might settle on one atom. PBE0, whose gap is wider, relaxed HSE06's lowest states again. Charged cells have Kumagai and Oba's correction (Phys. Rev. B 89, 195205), by our own code, with the static permittivity. Band edges are the perfect crystal's in the same functional, a hybrid's from a coarse mesh plus r²SCAN's change to a fine one, and they aren't shifted to the measured gap. As a check of the size, r²SCAN's lowest structures were relaxed again in the large cell. There is no spin–orbit coupling, dispersion term or vibrational energy. Each run's spin is collinear and fixed. Open shells with no net spin were tried only on dangling bonds in a covalent crystal, or where some moments had turned over by themselves. Holes on separate anions were mostly tried only with parallel spins, so their net spin is undecided.", "known_error": "Against 60 measured levels of pairs, most of them in Si and none a deep one in an oxide, this method's HSE06 missed by 0.09 eV on average and by at most 0.42, so close levels or spins may be in the wrong order, and 14 of the 60 came out metastable or at or beyond a band's edge. Against 18 measured binding energies HSE06 missed by 0.21 eV on average and by at most 0.74, nearly always binding too strongly. Other functionals' values weren't checked against measurements. Levels in wide-gap oxides and nitrides are probably less sure, since they move with the share of exact exchange. The large cell moved about 95% of r²SCAN's levels and bindings by 0.09 eV or less, though it tends to move a layered host's further. Searching 61 defects again, with three times the random moves, found a lower state in HSE06 for 5 of them, by 0.2 to 0.5 eV, and at 7 of 183 stable charges.", "definitions": "The two parts are nearest neighbours of their kinds of site, and an interstitial lies beside its partner or on an atom beside it. A binding energy is the separate parts' energy less the pair's, so it's positive where they attract. At a fixed charge the parts share it in the cheapest way that their counted states allow, which may leave a hole (h⁺) or an electron (e⁻) to the crystal. At a given Fermi level each has its own stable charge, and electrons come and go at that level. A neutral defect is the lowest of its neutral state and its charged ones with their carriers given to the crystal, at the band's edge or self-trapped. Each charge has the lowest sites, shape and spin that were found for it, so a level may join states on unlike sites. Levels are thermodynamic. Stable charges, structures and unlabelled values are HSE06's. A level at or just beyond an edge is of a localised state, and may lie inside the real gap, above all where HSE06's is too narrow. Another functional's values are for the same charges, from its own valence band, and may lie outside its own gap. They're left out where no such state was obtained in it, or its lowest isn't counted. A state isn't counted if a carrier has over 30% of its weight spread on the far half of the atoms, so shallow, hydrogen-like levels are missing, and such a donor or acceptor shows as charged across the gap. Nor is one in which the host breaks down at an extreme charge, by joining its anions with more holes than the parts bring or by further atoms leaving their sites, though most that have a milder charge's shape do count, as do most pairs with v_O at +2. Such states weren't searched in full. A state's energy is its cell's less the perfect cell's, with its electrons exchanged at the valence band's top and no reservoir for its atoms. Its nearest atoms are in Å from its middle. An atom's moment is the spin in its share of the cell, which can be a neighbour's dangling bond's. A small v is a vacancy.", "notes_with_values_in_HSE06_unless_they_name_another_method": [], "band_gap_eV": {"HSE06": 2.53, "PBE0": 3.21, "r2SCAN": 1.24}, "binding_energies": {"at_fixed_charge": [{"reaction": "Al_Zn(+1) + Si_Zn(+2) → Al_Zn–Si_Zn(+3)", "binding_eV": {"HSE06": -1.16, "PBE0": -1.16, "r2SCAN": -1.13, "r2SCAN_in_the_large_cell": -1.12}}], "by_fermi_level_in_HSE06": [{"fermi_level": "the valence band's top", "reaction": "Al_Zn(+1) + Si_Zn(+2) → Al_Zn–Si_Zn(+3)", "binding_eV": {"HSE06": -1.16}}, {"fermi_level": "mid-gap", "reaction": "Al_Zn(+1) + Si_Zn(+2) → Al_Zn–Si_Zn(+3)", "binding_eV": {"HSE06": -1.16}}, {"fermi_level": "the conduction band's bottom", "reaction": "Al_Zn(+1) + Si_Zn(+2) → Al_Zn–Si_Zn(+3)", "binding_eV": {"HSE06": -1.16}}], "between_neutral_defects_in_HSE06": {"binding_eV": {"HSE06": -1.16}, "with_their_carriers_in_the_crystal": ["Al_Zn–Si_Zn(+3)", "Al_Zn(+1)", "Si_Zn(+2)"]}, "further_apart_in_r2SCAN": {"charge": 3, "about": "Some pairings beyond nearest neighbours, on the nearest pair's kinds of site, each relaxed once at its spin, with no search. A negative energy means that it's bound more strongly.", "pairings": [{"sites_apart_Å": 4.56, "energy_above_the_nearest_pair_eV": {"r2SCAN": -0.48}}, {"sites_apart_Å": 4.56, "energy_above_the_nearest_pair_eV": {"r2SCAN": -0.47}}, {"sites_apart_Å": 4.56, "energy_above_the_nearest_pair_eV": {"r2SCAN": -0.45}}]}}, "stable_charges_in_HSE06": [3], "charge_transition_levels": [], "parts_alone": {"Al_Zn": {"stable_charges_in_HSE06": [1], "charge_transition_levels": []}, "Si_Zn": {"stable_charges_in_HSE06": [2], "charge_transition_levels": []}}, "states": [{"method": "HSE06", "charge": 3, "stable_for_fermi_levels_eV": [0.0, 2.53], "net_spin_μB": 0, "structure": "One Al lies on a 4-fold site of Zn, with 4 O at 1.77 to 1.88 Å. One Si lies on a 4-fold site of Zn, with 4 O at 1.65 to 1.69 Å. Those two atoms are 3.12 Å apart.", "energy_eV": {"HSE06": 5452.02}, "of_which_Kumagai_Oba_correction_eV": 1.485, "nearest_atoms": ["Al 0.00 -0.91 -1.27", "Si 0.00 0.91 1.27", "O 0.00 0.84 2.92", "O -1.36 1.69 0.76", "O 1.36 1.69 0.76", "O 0.00 -0.64 0.59", "O 1.45 -1.78 -1.77", "O -1.45 -1.78 -1.77", "O 0.00 0.76 -1.86"], "next_state_found": {"method": "HSE06", "higher_by_eV": {"HSE06": 0.16}, "net_spin_μB": 0, "structure": "One Si lies on a 4-fold site of Zn, with 4 O at 1.63 to 1.67 Å. One Al lies 0.85 Å from a 4-fold site of Zn, with 4 O at 1.76 to 1.87 Å and 2 Zn at 2.74 Å. Those two atoms are 3.96 Å apart. Of the host's other atoms, these have drawn apart: O–Zn from 1.98 to 2.75 Å."}}], "search": {"charges_tried": [1, 2, 3], "r2SCAN_relaxations_in_the_small_cell": 194, "r2SCAN_relaxations_in_the_main_cell": 6, "HSE06_relaxations": 2}, "host_crystal": {"lattice": "relaxed in r²SCAN", "primitive_cell_Å": ["3.2351 0.0000 0.0000", "-1.6176 2.8017 0.0000", "0.0000 0.0000 5.2112"], "atoms_Å": ["Zn 0.0000 1.8678 5.2096", "Zn 1.6176 0.9339 2.6040", "O 0.0000 1.8678 1.9767", "O 1.6176 0.9339 4.5823"], "static_permittivity_in_r2SCAN_xx_yy_zz": [8.8, 8.8, 9.7], "supercells": {"small": {"atoms": 72, "nearest_image_Å": 10}, "main": {"atoms": 140, "nearest_image_Å": 12.4, "matrix": [[2, 4, -1], [1, -3, -1], [-4, -3, -1]], "k_point": [0.23, -0.23, 0.25]}, "large": {"atoms": 280, "nearest_image_Å": 16}}}, "run_times": ["search of many r²SCAN relaxations, four at a time, in the small cell, 7 runs (72 atoms): 296 to 1,231 s each on 16 vCPUs (AMD EPYC).", "r²SCAN relaxation, in the main cell, 11 runs: 40 to 115 s each on 8 vCPUs (AMD EPYC).", "HSE06 band edges, in the primitive cell (4 atoms): 8 s on 32 vCPUs (AMD EPYC).", "r²SCAN band edges, in the primitive cell, 2 runs (4 atoms): 5 to 10 s each on 32 vCPUs (AMD EPYC).", "HSE06 relaxation, in the main cell, 3 runs: 5 to 6 s each on one H100.", "r²SCAN relaxation, in the large cell: 57 s on 32 vCPUs (AMD EPYC).", "r²SCAN relaxation, in the large cell: 6 s on one H100.", "PBE0 relaxation, in the main cell, 2 runs: 5 to 6 s each on one H100.", "PBE0 band edges, in the primitive cell (4 atoms): 7 s on 32 vCPUs (AMD EPYC)."]}